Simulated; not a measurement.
{"series": "β-Hydride elimination from NHMe in Hf(NHMe)Z3, in the gas", "what_changes": "the ligand Z, which stays", "about": "These values are gathered from the members' own records, and the series may have further members that aren't given here. A pair of members is compared in the methods that have both. The methods disagree on it if two put it in opposite orders, each by more than any stated margin, and it's otherwise too close to tell if one is within that margin. Signs are counted likewise. A percentage is null where the mean size is within the margin. Agreement between methods doesn't show that they're right.", "quantities": [{"quantity": "the reaction's enthalpy at 298 K, in kJ/mol", "methods_and_checks": ["Single points, in Gaussian bases, on PBE0-D3(BJ) structures, with shared vibrational and spin–orbit terms. CCSD(T) is in a triple-zeta basis, with MP2's correction to quadruple zeta. A member may never have been made. The check that follows covers only the members that are marked as within it. On 16 measured enthalpies of reductive elimination (of H2, CH4, SiH4 or a halogen, mostly from groups 13 and 14), ωB97M-V is off by a mean of 11 kJ/mol (3.7%), and passes the marks that were set beforehand."], "members": [{"member": "HfCl3(NHMe) (Z = Cl)", "ωB97M-V": 233.1, "PBE0-D3(BJ)": 248.5, "r²SCAN-D4": 247.0, "ωB97M(2)": 239.4, "CCSD(T)": 236.6}, {"member": "Hf(NHMe)4 (Z = NHMe, methylamido)", "ωB97M-V": 200.0, "PBE0-D3(BJ)": 213.0, "r²SCAN-D4": 209.7, "ωB97M(2)": 203.7, "CCSD(T)": 202.1}, {"member": "Hf(NHMe)(NMe2)3 (Z = NMe2, dimethylamido)", "ωB97M-V": 195.0, "PBE0-D3(BJ)": 208.7, "r²SCAN-D4": 204.4, "ωB97M(2)": 197.6, "CCSD(T)": 195.9}, {"member": "Hf(NHMe)(OMe)3 (Z = OMe, methoxo)", "ωB97M-V": 191.1, "PBE0-D3(BJ)": 205.2, "r²SCAN-D4": 202.7, "ωB97M(2)": 194.2, "CCSD(T)": 193.2}], "agreement": {"margin": 4.0, "all methods": {"on_each_member's_sign": {"agree": 4, "disagree": 0}, "on_each_pair's_order": {"agree": 5, "disagree": 0, "too_close_to_tell": 1}}, "PBE0-D3(BJ) against ωB97M-V": {"on_each_member's_sign": {"agree": 4, "disagree": 0}, "on_each_pair's_order": {"agree": 5, "disagree": 0, "too_close_to_tell": 1}, "mean_difference": 14.0, "mean_absolute_difference_as_percent_of_the_mean_size": 6.9, "mean_absolute_difference_in_changes_between_members_as_percent_of_their_mean_size": 5.8}, "r²SCAN-D4 against ωB97M-V": {"on_each_member's_sign": {"agree": 4, "disagree": 0}, "on_each_pair's_order": {"agree": 5, "disagree": 0, "too_close_to_tell": 1}, "mean_difference": 11.1, "mean_absolute_difference_as_percent_of_the_mean_size": 5.4, "mean_absolute_difference_in_changes_between_members_as_percent_of_their_mean_size": 11.8}, "ωB97M(2) against ωB97M-V": {"on_each_member's_sign": {"agree": 4, "disagree": 0}, "on_each_pair's_order": {"agree": 5, "disagree": 0, "too_close_to_tell": 1}, "mean_difference": 3.92, "mean_absolute_difference_as_percent_of_the_mean_size": 1.9, "mean_absolute_difference_in_changes_between_members_as_percent_of_their_mean_size": 8.9}, "CCSD(T) against ωB97M-V": {"on_each_member's_sign": {"agree": 4, "disagree": 0}, "on_each_pair's_order": {"agree": 5, "disagree": 0, "too_close_to_tell": 1}, "mean_difference": 2.15, "mean_absolute_difference_as_percent_of_the_mean_size": 1.0, "mean_absolute_difference_in_changes_between_members_as_percent_of_their_mean_size": 6.0}}}, {"quantity": "the saddle point's enthalpy over the separate reactants at 298 K, in kJ/mol", "methods_and_checks": ["Single points, in Gaussian bases, on PBE0-D3(BJ) structures, with shared vibrational and spin–orbit terms. CCSD(T) is in a triple-zeta basis, with MP2's correction to quadruple zeta. A member may never have been made. The check that follows covers only the members that are marked as within it. A check on 9 measured activation energies (of β-hydride elimination from alkyls of B, Al and Ga, and of the decay of SiH4, Si2H6 and GeH4) missed its marks, as only 5 gave a saddle in PBE0. With ωB97M-V added for such saddles, 9 of the same cases give one, and ωB97M-V is off by a mean of 10 kJ/mol (6.3%), and most on Si2H6, whose saddle lies under its products. Its changes between like molecules are 83% off, and too few are clear for a verdict."], "members": [{"member": "HfCl3(NHMe) (Z = Cl)", "note": "In enthalpy the saddle lies below the separate products, so parting those takes more than this barrier.", "ωB97M-V": 184.4, "PBE0-D3(BJ)": 193.3, "r²SCAN-D4": 188.7, "ωB97M(2)": 187.3, "CCSD(T)": 188.5}, {"member": "Hf(NHMe)4 (Z = NHMe, methylamido)", "note": "In enthalpy the saddle lies below the separate products, so parting those takes more than this barrier.", "ωB97M-V": 167.1, "PBE0-D3(BJ)": 176.4, "r²SCAN-D4": 167.2, "ωB97M(2)": 168.6, "CCSD(T)": 169.1}, {"member": "Hf(NHMe)(NMe2)3 (Z = NMe2, dimethylamido)", "note": "In enthalpy the saddle lies below the separate products, so parting those takes more than this barrier.", "ωB97M-V": 173.4, "PBE0-D3(BJ)": 188.6, "r²SCAN-D4": 181.5, "ωB97M(2)": 176.2, "CCSD(T)": 176.3}, {"member": "Hf(NHMe)(OMe)3 (Z = OMe, methoxo)", "note": "In enthalpy the saddle lies below the separate products, so parting those takes more than this barrier.", "ωB97M-V": 176.3, "PBE0-D3(BJ)": 183.6, "r²SCAN-D4": 173.3, "ωB97M(2)": 178.0, "CCSD(T)": 180.4}], "agreement": {"margin": 4.0, "all methods": {"on_each_member's_sign": {"agree": 4, "disagree": 0}, "on_each_pair's_order": {"agree": 5, "disagree": 1}}, "PBE0-D3(BJ) against ωB97M-V": {"on_each_member's_sign": {"agree": 4, "disagree": 0}, "on_each_pair's_order": {"agree": 5, "disagree": 0, "too_close_to_tell": 1}, "mean_difference": 10.2, "mean_absolute_difference_as_percent_of_the_mean_size": 5.8, "mean_absolute_difference_in_changes_between_members_as_percent_of_their_mean_size": 44.0}, "r²SCAN-D4 against ωB97M-V": {"on_each_member's_sign": {"agree": 4, "disagree": 0}, "on_each_pair's_order": {"agree": 5, "disagree": 0, "too_close_to_tell": 1}, "mean_difference": 2.37, "mean_absolute_difference_as_percent_of_the_mean_size": 2.2, "mean_absolute_difference_in_changes_between_members_as_percent_of_their_mean_size": 68.4}, "ωB97M(2) against ωB97M-V": {"on_each_member's_sign": {"agree": 4, "disagree": 0}, "on_each_pair's_order": {"agree": 5, "disagree": 0, "too_close_to_tell": 1}, "mean_difference": 2.22, "mean_absolute_difference_as_percent_of_the_mean_size": 1.3, "mean_absolute_difference_in_changes_between_members_as_percent_of_their_mean_size": 9.7}, "CCSD(T) against ωB97M-V": {"on_each_member's_sign": {"agree": 4, "disagree": 0}, "on_each_pair's_order": {"agree": 5, "disagree": 0, "too_close_to_tell": 1}, "mean_difference": 3.27, "mean_absolute_difference_as_percent_of_the_mean_size": 1.9, "mean_absolute_difference_in_changes_between_members_as_percent_of_their_mean_size": 13.7}}}]}